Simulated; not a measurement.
{"formula": "Cs2GaTiI6", "space_group": "Immm", "property": "Bader charges", "method": {"name": "r²SCAN+U+rVV10 (U = 1.4 eV on Ti), with Bader's analysis of the density", "program": "our DFT code", "known_error": "In our tests on over 100 crystals, our DFT code's and VASP's mean charges of an element differed by 0.01 e in the median, and by about 0.3 e at most, in perchlorates, where our DFT code's match a calculation with all the electrons."}, "notes": ["A Bader charge is not an oxidation state: in a salt it's usually smaller, and in an alloy it also counts how the atoms share the space.", "Our own script averages the atoms' charges, and gives any maximum of the density on a bond between two like atoms of a non-metal or metalloid to those atoms.", "The values leave out spin–orbit coupling.", "The remaining notes are on the crystal's structure and ground state.", "In our tests on five chlorides and bromides, the gap in r²SCAN with a U was up to 1.5 eV too narrow.", "r²SCAN+U+rVV10 can choose the wrong magnetic order, or give one to a crystal that really has none.", "A U can give moments to a compound with one d electron that really has none, as it does the metal SrVO₃, and VO₂, whose ions really pair.", "With a U, an order of the d orbitals can distort a crystal far more than it really does."], "structure": {"cell": {"a": 8.332, "b": 8.372, "c": 11.867}, "sites": [["Cs", "4i", 0, 0, 0.2501], ["Ga", "2b", 0, 0.5, 0.5], ["Ti", "2d", 0.5, 0, 0.5], ["I", "4j", 0.5, 0, 0.2604], ["I", "8n", 0.2384, 0.2606, 0]], "relaxed_in": "r²SCAN+U+rVV10 (U = 1.4 eV on Ti)", "starting_structure": "a calculated one from the Open Quantum Materials Database"}, "values": {"mean_charges_e": {"Cs": 0.85, "Ga": 0.61, "Ti": 1.62, "I": -0.66}, "mean_basin_volumes_Å3": {"Cs": 42.3, "Ga": 20.8, "Ti": 11.7, "I": 49.5}}, "ground_state": {"method": "r²SCAN+U+rVV10", "program": "our DFT code", "energy_above_hull_meV_per_atom": 67, "magnetic_order": "antiferromagnetic"}, "notes_on_the_results": {"notes": ["The remaining notes are on the crystal's structure and ground state.", "The crystal's structure is within 0.1 Å of space group Fm-3m.", "The crystal's relaxation began in space group Fm-3m with 10 atoms in the primitive cell, and didn't keep that symmetry."]}, "run_times": {"this_property": ["Our DFT code, r²SCAN+U+rVV10 single point with Bader charges (20 atoms, 64 k-points, spin-polarised): 1.7 min on 16 vCPUs (Intel Xeon)."]}}